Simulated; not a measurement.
{"series": "interstitial H beside site 221 in a stack of amorphous HfO₂ on amorphous Al₂O₃, and in stacks made from the same glass, by the share of Zr among Hf and Zr", "what_changes": "the share of Zr among Hf and Zr, and with it the glass's own bonds and built-in field, as it rearranged when its cations were replaced. So a change between members is partly an accident of this small cell, and needn't have the sign of the mean over a film", "about": "These values are gathered from the members' own records, and the series may have further members that aren't given here. A pair of members is compared in the methods that have both. The methods disagree on it if two put it in opposite orders, each by more than any stated margin, and it's otherwise too close to tell if one is within that margin. Signs are counted likewise. A percentage is null where the mean size is within the margin. Agreement between methods doesn't show that they're right.", "quantities": [{"quantity": "the formation energy of charge −1, in eV, with atoms exchanged with their elements and the Fermi level at the valence edge that each member names", "methods_and_checks": ["Plane-wave PAW DFT, with waves that fade out about a cutoff of 510 eV and end at 561, the one k-point (¼, ¼, ¼) and 0.01 eV of Gaussian smearing. The meta-GGA r²SCAN and the screened hybrid HSE06 each relaxed all the atoms, at a fixed lattice. Each cell is a periodic stack of 200 to 350 atoms or so, and a charge's images are corrected for in a model of layered dielectrics. Each charge has the lowest form that a search found near that site with the charge kept at the defect. Where a level lies outside the stack's gap, one of its charges is only metastable, and may lie several eV over a form that gives its carrier to the bands. A layer's band edges are calculated apart, in the same functional on a k-mesh, and lined up by the potential at its inner atoms. They are the bulk material's, and lack a thin layer's confinement, though a monolayer's are those of the lone sheet. A crystal's have r²SCAN's shift from spin–orbit coupling, which nothing else has, and a glass's lie in the tails of its bands. Against 10 measured levels of dangling bonds at Si and SiC under SiO₂, HSE06 was 0.58 eV off on average (28% of the gap). That failed our check, as it did no better between like cases than predicting no change. On Si its +1/0 levels were on average 0.31 eV too low (28%), and its 0/−1 levels 0.13 eV too high (12%). On SiC those of a C adatom over a second-layer C, which may not be the measured centre, were 2.01 eV too high (62%). Against 46 measured levels of main-group defects in bulk crystals, placed in the middle of such stacks' channels, HSE06 gave a value for 43, and was 0.13 eV off on average (7% of the gap). That missed our marks, but beat predicting no change between like cases. Against 24 measured levels of transition metals placed likewise, HSE06 was 0.18 eV off on average (13% of the gap). That passed our check. Against 9 measured levels in insulators, which are less surely assigned, HSE06 gave a value for 7, and was 0.54 eV off on average (8% of the insulator's calculated gap), mostly too low. That missed our marks, but beat predicting no change between like cases. Against 36 measured valence offsets at insulators, HSE06 was 0.73 eV off on average (36% of their size), mostly too low. That missed our marks, but beat predicting no change between like cases. HSE06's isotropic hyperfine couplings were a median of 22% from 9 measured ones. That missed our marks, but beat predicting no change between like cases."], "members": [{"member": "0%: interstitial H, 0.8 Å into the amorphous Al₂O₃ from interface 1, amorphous HfO₂ under amorphous Al₂O₃ (started beside O221), from the valence edge of amorphous HfO₂", "HSE06": 4.39, "HISS": 5.01, "r²SCAN": 3.54}, {"member": "100%: interstitial H, 0.3 Å into the amorphous ZrO₂ from interface 1, amorphous ZrO₂ under amorphous Al₂O₃ (started beside O221), from the valence edge of amorphous ZrO₂", "note": "In charge +1 the atoms ended in different forms in HSE06 and r²SCAN, so part of their difference is one of structure. In HSE06's charge 0 the H is no atom or hydride, but still a proton on an anion, and each electron beyond charge +1 lies on the stack's own atoms beside it.", "HSE06": 4.36, "HISS": 4.92, "r²SCAN": 3.64}], "agreement": {"margin": 0.05, "all methods": {"on_each_member's_sign": {"agree": 2, "disagree": 0}, "on_each_pair's_order": {"agree": 0, "disagree": 1}}, "HISS against HSE06": {"on_each_member's_sign": {"agree": 2, "disagree": 0}, "on_each_pair's_order": {"agree": 0, "disagree": 0, "too_close_to_tell": 1}, "mean_difference": 0.59, "mean_absolute_difference_as_percent_of_the_mean_size": 13.5, "mean_absolute_difference_in_changes_between_members_as_percent_of_their_mean_size": null}, "r²SCAN against HSE06": {"on_each_member's_sign": {"agree": 2, "disagree": 0}, "on_each_pair's_order": {"agree": 0, "disagree": 0, "too_close_to_tell": 1}, "mean_difference": -0.785, "mean_absolute_difference_as_percent_of_the_mean_size": 17.9, "mean_absolute_difference_in_changes_between_members_as_percent_of_their_mean_size": null}}}, {"quantity": "the formation energy of charge +1, in eV, with atoms exchanged with their elements and the Fermi level at the valence edge that each member names", "methods_and_checks": ["Plane-wave PAW DFT, with waves that fade out about a cutoff of 510 eV and end at 561, the one k-point (¼, ¼, ¼) and 0.01 eV of Gaussian smearing. The meta-GGA r²SCAN and the screened hybrid HSE06 each relaxed all the atoms, at a fixed lattice. Each cell is a periodic stack of 200 to 350 atoms or so, and a charge's images are corrected for in a model of layered dielectrics. Each charge has the lowest form that a search found near that site with the charge kept at the defect. Where a level lies outside the stack's gap, one of its charges is only metastable, and may lie several eV over a form that gives its carrier to the bands. A layer's band edges are calculated apart, in the same functional on a k-mesh, and lined up by the potential at its inner atoms. They are the bulk material's, and lack a thin layer's confinement, though a monolayer's are those of the lone sheet. A crystal's have r²SCAN's shift from spin–orbit coupling, which nothing else has, and a glass's lie in the tails of its bands. Against 10 measured levels of dangling bonds at Si and SiC under SiO₂, HSE06 was 0.58 eV off on average (28% of the gap). That failed our check, as it did no better between like cases than predicting no change. On Si its +1/0 levels were on average 0.31 eV too low (28%), and its 0/−1 levels 0.13 eV too high (12%). On SiC those of a C adatom over a second-layer C, which may not be the measured centre, were 2.01 eV too high (62%). Against 46 measured levels of main-group defects in bulk crystals, placed in the middle of such stacks' channels, HSE06 gave a value for 43, and was 0.13 eV off on average (7% of the gap). That missed our marks, but beat predicting no change between like cases. Against 24 measured levels of transition metals placed likewise, HSE06 was 0.18 eV off on average (13% of the gap). That passed our check. Against 9 measured levels in insulators, which are less surely assigned, HSE06 gave a value for 7, and was 0.54 eV off on average (8% of the insulator's calculated gap), mostly too low. That missed our marks, but beat predicting no change between like cases. Against 36 measured valence offsets at insulators, HSE06 was 0.73 eV off on average (36% of their size), mostly too low. That missed our marks, but beat predicting no change between like cases. HSE06's isotropic hyperfine couplings were a median of 22% from 9 measured ones. That missed our marks, but beat predicting no change between like cases."], "members": [{"member": "0%: interstitial H, 1.0 Å into the amorphous HfO₂ from interface 1, amorphous HfO₂ under amorphous Al₂O₃ (started beside O221), from the valence edge of amorphous HfO₂", "HSE06": -3.17, "HISS": -3.84, "r²SCAN": -2.35}, {"member": "100%: interstitial H, 1.6 Å into the amorphous Al₂O₃ from interface 1, amorphous ZrO₂ under amorphous Al₂O₃ (started beside O221), from the valence edge of amorphous ZrO₂", "note": "In charge +1 the atoms ended in different forms in HSE06 and r²SCAN, so part of their difference is one of structure. In HSE06's charge 0 the H is no atom or hydride, but still a proton on an anion, and each electron beyond charge +1 lies on the stack's own atoms beside it.", "HSE06": -3.24, "HISS": -3.84, "r²SCAN": -2.41}], "agreement": {"margin": 0.05, "all methods": {"on_each_member's_sign": {"agree": 2, "disagree": 0}, "on_each_pair's_order": {"agree": 0, "disagree": 0, "too_close_to_tell": 1}}, "HISS against HSE06": {"on_each_member's_sign": {"agree": 2, "disagree": 0}, "on_each_pair's_order": {"agree": 0, "disagree": 0, "too_close_to_tell": 1}, "mean_difference": -0.635, "mean_absolute_difference_as_percent_of_the_mean_size": 19.8, "mean_absolute_difference_in_changes_between_members_as_percent_of_their_mean_size": 100.0}, "r²SCAN against HSE06": {"on_each_member's_sign": {"agree": 2, "disagree": 0}, "on_each_pair's_order": {"agree": 1, "disagree": 0}, "mean_difference": 0.825, "mean_absolute_difference_as_percent_of_the_mean_size": 25.7, "mean_absolute_difference_in_changes_between_members_as_percent_of_their_mean_size": 14.3}}}, {"quantity": "the formation energy of charge 0, in eV, with atoms exchanged with their elements", "methods_and_checks": ["Plane-wave PAW DFT, with waves that fade out about a cutoff of 510 eV and end at 561, the one k-point (¼, ¼, ¼) and 0.01 eV of Gaussian smearing. The meta-GGA r²SCAN and the screened hybrid HSE06 each relaxed all the atoms, at a fixed lattice. Each cell is a periodic stack of 200 to 350 atoms or so, and a charge's images are corrected for in a model of layered dielectrics. Each charge has the lowest form that a search found near that site with the charge kept at the defect. Where a level lies outside the stack's gap, one of its charges is only metastable, and may lie several eV over a form that gives its carrier to the bands. A layer's band edges are calculated apart, in the same functional on a k-mesh, and lined up by the potential at its inner atoms. They are the bulk material's, and lack a thin layer's confinement, though a monolayer's are those of the lone sheet. A crystal's have r²SCAN's shift from spin–orbit coupling, which nothing else has, and a glass's lie in the tails of its bands. Against 10 measured levels of dangling bonds at Si and SiC under SiO₂, HSE06 was 0.58 eV off on average (28% of the gap). That failed our check, as it did no better between like cases than predicting no change. On Si its +1/0 levels were on average 0.31 eV too low (28%), and its 0/−1 levels 0.13 eV too high (12%). On SiC those of a C adatom over a second-layer C, which may not be the measured centre, were 2.01 eV too high (62%). Against 46 measured levels of main-group defects in bulk crystals, placed in the middle of such stacks' channels, HSE06 gave a value for 43, and was 0.13 eV off on average (7% of the gap). That missed our marks, but beat predicting no change between like cases. Against 24 measured levels of transition metals placed likewise, HSE06 was 0.18 eV off on average (13% of the gap). That passed our check. Against 9 measured levels in insulators, which are less surely assigned, HSE06 gave a value for 7, and was 0.54 eV off on average (8% of the insulator's calculated gap), mostly too low. That missed our marks, but beat predicting no change between like cases. Against 36 measured valence offsets at insulators, HSE06 was 0.73 eV off on average (36% of their size), mostly too low. That missed our marks, but beat predicting no change between like cases. HSE06's isotropic hyperfine couplings were a median of 22% from 9 measured ones. That missed our marks, but beat predicting no change between like cases."], "members": [{"member": "0%: interstitial H, 1.1 Å into the amorphous Al₂O₃ from interface 1, amorphous HfO₂ under amorphous Al₂O₃ (started beside O221), from the valence edge of amorphous HfO₂", "HSE06": 2.36, "HISS": 2.36, "r²SCAN": 2.21}, {"member": "100%: interstitial H, 0.6 Å into the amorphous Al₂O₃ from interface 1, amorphous ZrO₂ under amorphous Al₂O₃ (started beside O221), from the valence edge of amorphous ZrO₂", "note": "In charge +1 the atoms ended in different forms in HSE06 and r²SCAN, so part of their difference is one of structure. In HSE06's charge 0 the H is no atom or hydride, but still a proton on an anion, and each electron beyond charge +1 lies on the stack's own atoms beside it.", "HSE06": 1.4, "HISS": 1.45, "r²SCAN": 1.43}], "agreement": {"margin": 0.05, "all methods": {"on_each_member's_sign": {"agree": 2, "disagree": 0}, "on_each_pair's_order": {"agree": 1, "disagree": 0}}, "HISS against HSE06": {"on_each_member's_sign": {"agree": 2, "disagree": 0}, "on_each_pair's_order": {"agree": 1, "disagree": 0}, "mean_difference": 0.025, "mean_absolute_difference_as_percent_of_the_mean_size": 1.3, "mean_absolute_difference_in_changes_between_members_as_percent_of_their_mean_size": 5.2}, "r²SCAN against HSE06": {"on_each_member's_sign": {"agree": 2, "disagree": 0}, "on_each_pair's_order": {"agree": 1, "disagree": 0}, "mean_difference": -0.06, "mean_absolute_difference_as_percent_of_the_mean_size": 4.8, "mean_absolute_difference_in_changes_between_members_as_percent_of_their_mean_size": 18.7}}}, {"quantity": "the level +1/0, in eV over the valence edge that each member names", "methods_and_checks": ["Plane-wave PAW DFT, with waves that fade out about a cutoff of 510 eV and end at 561, the one k-point (¼, ¼, ¼) and 0.01 eV of Gaussian smearing. The meta-GGA r²SCAN and the screened hybrid HSE06 each relaxed all the atoms, at a fixed lattice. Each cell is a periodic stack of 200 to 350 atoms or so, and a charge's images are corrected for in a model of layered dielectrics. Each charge has the lowest form that a search found near that site with the charge kept at the defect. Where a level lies outside the stack's gap, one of its charges is only metastable, and may lie several eV over a form that gives its carrier to the bands. A layer's band edges are calculated apart, in the same functional on a k-mesh, and lined up by the potential at its inner atoms. They are the bulk material's, and lack a thin layer's confinement, though a monolayer's are those of the lone sheet. A crystal's have r²SCAN's shift from spin–orbit coupling, which nothing else has, and a glass's lie in the tails of its bands. Against 10 measured levels of dangling bonds at Si and SiC under SiO₂, HSE06 was 0.58 eV off on average (28% of the gap). That failed our check, as it did no better between like cases than predicting no change. On Si its +1/0 levels were on average 0.31 eV too low (28%), and its 0/−1 levels 0.13 eV too high (12%). On SiC those of a C adatom over a second-layer C, which may not be the measured centre, were 2.01 eV too high (62%). Against 46 measured levels of main-group defects in bulk crystals, placed in the middle of such stacks' channels, HSE06 gave a value for 43, and was 0.13 eV off on average (7% of the gap). That missed our marks, but beat predicting no change between like cases. Against 24 measured levels of transition metals placed likewise, HSE06 was 0.18 eV off on average (13% of the gap). That passed our check. Against 9 measured levels in insulators, which are less surely assigned, HSE06 gave a value for 7, and was 0.54 eV off on average (8% of the insulator's calculated gap), mostly too low. That missed our marks, but beat predicting no change between like cases. Against 36 measured valence offsets at insulators, HSE06 was 0.73 eV off on average (36% of their size), mostly too low. That missed our marks, but beat predicting no change between like cases. HSE06's isotropic hyperfine couplings were a median of 22% from 9 measured ones. That missed our marks, but beat predicting no change between like cases."], "members": [{"member": "0%: interstitial H, in charge +1, 1.0 Å into the amorphous HfO₂ from interface 1, amorphous HfO₂ under amorphous Al₂O₃; in charge 0, 1.1 Å into the amorphous Al₂O₃ from interface 1, amorphous HfO₂ under amorphous Al₂O₃ (started beside O221), from the valence edge of amorphous HfO₂", "note": "In HSE06 these two charges are never the lowest together.", "HSE06": 5.54, "HISS": 6.2, "TASK": 5.04, "r²SCAN": 4.57}, {"member": "100%: interstitial H, in charge +1, 1.6 Å into the amorphous Al₂O₃ from interface 1, amorphous ZrO₂ under amorphous Al₂O₃; in charge 0, 0.6 Å into the amorphous Al₂O₃ from interface 1, amorphous ZrO₂ under amorphous Al₂O₃ (started beside O221), from the valence edge of amorphous ZrO₂", "note": "In HSE06 these two charges are never the lowest together. In charge +1 the atoms ended in different forms in HSE06 and r²SCAN, so part of their difference is one of structure. In HSE06's charge 0 the H is no atom or hydride, but still a proton on an anion, and each electron beyond charge +1 lies on the stack's own atoms beside it.", "HSE06": 4.64, "HISS": 5.29, "TASK": 4.23, "r²SCAN": 3.83}], "agreement": {"margin": 0.05, "HISS against HSE06": {"on_each_member's_sign": {"agree": 2, "disagree": 0}, "on_each_pair's_order": {"agree": 1, "disagree": 0}, "mean_difference": 0.655, "mean_absolute_difference_as_percent_of_the_mean_size": 12.9, "mean_absolute_difference_in_changes_between_members_as_percent_of_their_mean_size": 1.1}, "TASK against HSE06": {"on_each_member's_sign": {"agree": 2, "disagree": 0}, "on_each_pair's_order": {"agree": 1, "disagree": 0}, "mean_difference": -0.455, "mean_absolute_difference_as_percent_of_the_mean_size": 8.9, "mean_absolute_difference_in_changes_between_members_as_percent_of_their_mean_size": 10.0}, "r²SCAN against HSE06": {"on_each_member's_sign": {"agree": 2, "disagree": 0}, "on_each_pair's_order": {"agree": 1, "disagree": 0}, "mean_difference": -0.89, "mean_absolute_difference_as_percent_of_the_mean_size": 17.5, "mean_absolute_difference_in_changes_between_members_as_percent_of_their_mean_size": 17.8}}}, {"quantity": "the level +1/−1, in eV over the valence edge that each member names", "methods_and_checks": ["Plane-wave PAW DFT, with waves that fade out about a cutoff of 510 eV and end at 561, the one k-point (¼, ¼, ¼) and 0.01 eV of Gaussian smearing. The meta-GGA r²SCAN and the screened hybrid HSE06 each relaxed all the atoms, at a fixed lattice. Each cell is a periodic stack of 200 to 350 atoms or so, and a charge's images are corrected for in a model of layered dielectrics. Each charge has the lowest form that a search found near that site with the charge kept at the defect. Where a level lies outside the stack's gap, one of its charges is only metastable, and may lie several eV over a form that gives its carrier to the bands. A layer's band edges are calculated apart, in the same functional on a k-mesh, and lined up by the potential at its inner atoms. They are the bulk material's, and lack a thin layer's confinement, though a monolayer's are those of the lone sheet. A crystal's have r²SCAN's shift from spin–orbit coupling, which nothing else has, and a glass's lie in the tails of its bands. Against 10 measured levels of dangling bonds at Si and SiC under SiO₂, HSE06 was 0.58 eV off on average (28% of the gap). That failed our check, as it did no better between like cases than predicting no change. On Si its +1/0 levels were on average 0.31 eV too low (28%), and its 0/−1 levels 0.13 eV too high (12%). On SiC those of a C adatom over a second-layer C, which may not be the measured centre, were 2.01 eV too high (62%). Against 46 measured levels of main-group defects in bulk crystals, placed in the middle of such stacks' channels, HSE06 gave a value for 43, and was 0.13 eV off on average (7% of the gap). That missed our marks, but beat predicting no change between like cases. Against 24 measured levels of transition metals placed likewise, HSE06 was 0.18 eV off on average (13% of the gap). That passed our check. Against 9 measured levels in insulators, which are less surely assigned, HSE06 gave a value for 7, and was 0.54 eV off on average (8% of the insulator's calculated gap), mostly too low. That missed our marks, but beat predicting no change between like cases. Against 36 measured valence offsets at insulators, HSE06 was 0.73 eV off on average (36% of their size), mostly too low. That missed our marks, but beat predicting no change between like cases. HSE06's isotropic hyperfine couplings were a median of 22% from 9 measured ones. That missed our marks, but beat predicting no change between like cases."], "members": [{"member": "0%: interstitial H, in charge +1, 1.0 Å into the amorphous HfO₂ from interface 1, amorphous HfO₂ under amorphous Al₂O₃; in charge −1, 0.8 Å into the amorphous Al₂O₃ from interface 1, amorphous HfO₂ under amorphous Al₂O₃ (started beside O221), from the valence edge of amorphous HfO₂", "HSE06": 3.78, "HISS": 4.42, "TASK": 3.15, "r²SCAN": 2.95}, {"member": "100%: interstitial H, in charge +1, 1.6 Å into the amorphous Al₂O₃ from interface 1, amorphous ZrO₂ under amorphous Al₂O₃; in charge −1, 0.3 Å into the amorphous ZrO₂ from interface 1, amorphous ZrO₂ under amorphous Al₂O₃ (started beside O221), from the valence edge of amorphous ZrO₂", "note": "In charge +1 the atoms ended in different forms in HSE06 and r²SCAN, so part of their difference is one of structure. In HSE06's charge 0 the H is no atom or hydride, but still a proton on an anion, and each electron beyond charge +1 lies on the stack's own atoms beside it.", "HSE06": 3.8, "HISS": 4.38, "TASK": 3.27, "r²SCAN": 3.02}], "agreement": {"margin": 0.05, "HISS against HSE06": {"on_each_member's_sign": {"agree": 2, "disagree": 0}, "on_each_pair's_order": {"agree": 0, "disagree": 0, "too_close_to_tell": 1}, "mean_difference": 0.61, "mean_absolute_difference_as_percent_of_the_mean_size": 16.1, "mean_absolute_difference_in_changes_between_members_as_percent_of_their_mean_size": null}, "TASK against HSE06": {"on_each_member's_sign": {"agree": 2, "disagree": 0}, "on_each_pair's_order": {"agree": 0, "disagree": 0, "too_close_to_tell": 1}, "mean_difference": -0.58, "mean_absolute_difference_as_percent_of_the_mean_size": 15.3, "mean_absolute_difference_in_changes_between_members_as_percent_of_their_mean_size": null}, "r²SCAN against HSE06": {"on_each_member's_sign": {"agree": 2, "disagree": 0}, "on_each_pair's_order": {"agree": 0, "disagree": 0, "too_close_to_tell": 1}, "mean_difference": -0.805, "mean_absolute_difference_as_percent_of_the_mean_size": 21.2, "mean_absolute_difference_in_changes_between_members_as_percent_of_their_mean_size": null}}}, {"quantity": "the level 0/−1, in eV over the valence edge that each member names", "methods_and_checks": ["Plane-wave PAW DFT, with waves that fade out about a cutoff of 510 eV and end at 561, the one k-point (¼, ¼, ¼) and 0.01 eV of Gaussian smearing. The meta-GGA r²SCAN and the screened hybrid HSE06 each relaxed all the atoms, at a fixed lattice. Each cell is a periodic stack of 200 to 350 atoms or so, and a charge's images are corrected for in a model of layered dielectrics. Each charge has the lowest form that a search found near that site with the charge kept at the defect. Where a level lies outside the stack's gap, one of its charges is only metastable, and may lie several eV over a form that gives its carrier to the bands. A layer's band edges are calculated apart, in the same functional on a k-mesh, and lined up by the potential at its inner atoms. They are the bulk material's, and lack a thin layer's confinement, though a monolayer's are those of the lone sheet. A crystal's have r²SCAN's shift from spin–orbit coupling, which nothing else has, and a glass's lie in the tails of its bands. Against 10 measured levels of dangling bonds at Si and SiC under SiO₂, HSE06 was 0.58 eV off on average (28% of the gap). That failed our check, as it did no better between like cases than predicting no change. On Si its +1/0 levels were on average 0.31 eV too low (28%), and its 0/−1 levels 0.13 eV too high (12%). On SiC those of a C adatom over a second-layer C, which may not be the measured centre, were 2.01 eV too high (62%). Against 46 measured levels of main-group defects in bulk crystals, placed in the middle of such stacks' channels, HSE06 gave a value for 43, and was 0.13 eV off on average (7% of the gap). That missed our marks, but beat predicting no change between like cases. Against 24 measured levels of transition metals placed likewise, HSE06 was 0.18 eV off on average (13% of the gap). That passed our check. Against 9 measured levels in insulators, which are less surely assigned, HSE06 gave a value for 7, and was 0.54 eV off on average (8% of the insulator's calculated gap), mostly too low. That missed our marks, but beat predicting no change between like cases. Against 36 measured valence offsets at insulators, HSE06 was 0.73 eV off on average (36% of their size), mostly too low. That missed our marks, but beat predicting no change between like cases. HSE06's isotropic hyperfine couplings were a median of 22% from 9 measured ones. That missed our marks, but beat predicting no change between like cases."], "members": [{"member": "0%: interstitial H, in charge 0, 1.1 Å into the amorphous Al₂O₃ from interface 1, amorphous HfO₂ under amorphous Al₂O₃; in charge −1, 0.8 Å into the amorphous Al₂O₃ from interface 1, amorphous HfO₂ under amorphous Al₂O₃ (started beside O221), from the valence edge of amorphous HfO₂", "note": "In HSE06 these two charges are never the lowest together.", "HSE06": 2.03, "HISS": 2.65, "TASK": 1.25, "r²SCAN": 1.33}, {"member": "100%: interstitial H, in charge 0, 0.6 Å into the amorphous Al₂O₃ from interface 1, amorphous ZrO₂ under amorphous Al₂O₃; in charge −1, 0.3 Å into the amorphous ZrO₂ from interface 1, amorphous ZrO₂ under amorphous Al₂O₃ (started beside O221), from the valence edge of amorphous ZrO₂", "note": "In HSE06 these two charges are never the lowest together. In charge +1 the atoms ended in different forms in HSE06 and r²SCAN, so part of their difference is one of structure. In HSE06's charge 0 the H is no atom or hydride, but still a proton on an anion, and each electron beyond charge +1 lies on the stack's own atoms beside it.", "HSE06": 2.95, "HISS": 3.47, "TASK": 2.3, "r²SCAN": 2.21}], "agreement": {"margin": 0.05, "HISS against HSE06": {"on_each_member's_sign": {"agree": 2, "disagree": 0}, "on_each_pair's_order": {"agree": 1, "disagree": 0}, "mean_difference": 0.57, "mean_absolute_difference_as_percent_of_the_mean_size": 22.9, "mean_absolute_difference_in_changes_between_members_as_percent_of_their_mean_size": 10.9}, "TASK against HSE06": {"on_each_member's_sign": {"agree": 2, "disagree": 0}, "on_each_pair's_order": {"agree": 1, "disagree": 0}, "mean_difference": -0.715, "mean_absolute_difference_as_percent_of_the_mean_size": 28.7, "mean_absolute_difference_in_changes_between_members_as_percent_of_their_mean_size": 14.1}, "r²SCAN against HSE06": {"on_each_member's_sign": {"agree": 2, "disagree": 0}, "on_each_pair's_order": {"agree": 1, "disagree": 0}, "mean_difference": -0.72, "mean_absolute_difference_as_percent_of_the_mean_size": 28.9, "mean_absolute_difference_in_changes_between_members_as_percent_of_their_mean_size": 4.3}}}]}